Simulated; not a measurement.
{"formula": "Mg2HgCdSe4", "space_group": "I-42m", "property": "Seebeck coefficient against doping and temperature", "of": {"carriers": "holes"}, "method": {"name": "Boltzmann equation at a constant relaxation time, on HSE06's bands with spin–orbit coupling, as our own script fitted them to its levels and r²SCAN's", "program": "The DFT code and BoltzTraP2 26.3.1"}, "notes": ["BoltzTraP2 interpolated the bands from 92 k-points that symmetry leaves distinct, and misses further points near the edges by about 2 meV.", "Each mass is that of one parabolic band with as many holes and the same conductivity or Seebeck coefficient.", "The values without an axis are for grains of all orientations side by side.", "While one sign of carrier conducts, the coefficient depends on how the relaxation time changes with energy, and not on its length. The second set of values has scattering in proportion to the density of states, which in doped crystals missed measurements by more, nearly always falling short, and sometimes had the wrong sign.", "Doping only moves the Fermi level in the static crystal's bands, which is crude at 10²¹ per cm³. Phonon drag and polarons are left out, and whether the crystal can be so doped or so heated isn't calculated.", "The remaining notes are on the crystal's structure and ground state.", "The gap in r²SCAN+rVV10 is typically 20 to 30% too narrow, by our tests.", "With spin–orbit coupling a gap in r²SCAN+rVV10 is usually too narrow, so it needn't be nearer the real one than the gap without."], "caution": "Some of these results are doubtful; see the notes after them.", "structure": {"cell": {"a": 6.047, "c": 11.946}, "sites": [["Mg", "4d", 0, 0.5, 0.25], ["Hg", "2a", 0, 0, 0], ["Cd", "2b", 0, 0, 0.5], ["Se", "8i", 0.2481, 0.2481, 0.3686]], "relaxed_in": "r²SCAN+rVV10", "starting_structure": "a calculated one from the Alexandria database"}, "values": {"net_doping_per_cm3": [1e+18, 1e+19, 1e+20, 1e+21], "seebeck_coefficient_microvolt_per_K": {"300 K": [499, 311, 160, 57], "600 K": [637, 441, 254, 108], "900 K": [708, 510, 316, 148]}, "seebeck_coefficient_with_scattering_by_density_of_states_microvolt_per_K": {"300 K": [369, 186, 81, 22], "600 K": [520, 326, 159, 48], "900 K": [602, 405, 219, 74]}, "seebeck_coefficient_by_axis_microvolt_per_K": {"a": {"300 K": [492, 305, 159, 57], "600 K": [636, 440, 254, 110], "900 K": [709, 511, 318, 150]}, "c": {"300 K": [518, 326, 162, 56], "600 K": [640, 443, 254, 105], "900 K": [705, 507, 313, 140]}}, "conductivity_over_relaxation_time_1e18_per_ohm_m_s": {"300 K": [0.031, 0.3, 2.7, 25], "600 K": [0.027, 0.27, 2.6, 24], "900 K": [0.025, 0.25, 2.4, 22]}, "conductivity_over_relaxation_time_by_axis_1e18_per_ohm_m_s": {"a": {"300 K": [0.035, 0.33, 3.0, 27], "600 K": [0.029, 0.29, 2.8, 26], "900 K": [0.027, 0.27, 2.7, 24]}, "c": {"300 K": [0.024, 0.24, 2.3, 21], "600 K": [0.022, 0.22, 2.2, 20], "900 K": [0.021, 0.21, 2.0, 18]}}, "fermi_level_below_the_valence_band_top_eV": {"300 K": [-0.07, -0.01, 0.07, 0.24], "600 K": [-0.23, -0.11, 0.02, 0.22], "900 K": [-0.41, -0.23, -0.04, 0.19]}, "conductivity_mass_in_electron_masses": {"300 K": [0.91, 0.94, 1.0, 1.1], "600 K": [1.0, 1.0, 1.1, 1.2], "900 K": [1.1, 1.1, 1.2, 1.3]}, "seebeck_mass_in_electron_masses": {"300 K": [1.0, 1.1, 1.4, 1.9], "600 K": [1.5, 1.5, 1.6, 2.0], "900 K": [1.8, 1.8, 1.8, 2.0]}, "highest_power_factor_over_relaxation_time_1e10_W_per_m_K2_s": {"300 K": 8.2, "600 K": 28, "900 K": 48}, "doping_at_that_power_factor_per_cm3": {"300 K": 3e+20, "600 K": 1e+21, "900 K": 1e+21}, "seebeck_coefficient_at_that_power_factor_microvolt_per_K": {"300 K": 98, "600 K": 108, "900 K": 148}, "with_a_coefficient_of_at_least_100_microvolt_per_K": {"highest_power_factor_over_relaxation_time_1e10_W_per_m_K2_s": {"300 K": 8.2}, "doping_at_that_power_factor_per_cm3": {"300 K": 3e+20}, "seebeck_coefficient_at_that_power_factor_microvolt_per_K": {"300 K": 100}}, "gap_of_these_bands_eV": 1.87}, "ground_state": {"method": "r²SCAN+rVV10", "program": "dft", "energy_above_hull_meV_per_atom": 26, "magnetic_order": "none"}, "notes_on_the_results": {"notes": ["The bands are r²SCAN's, corrected by a fit to HSE06's own levels at 36 k-points. Near the edges the fit misses a point that is left out of it by about 1 meV, on average.", "The bands have a gap of 1.87 eV, against a gap of 1.44 eV in r²SCAN with spin–orbit coupling.", "Within 0.3 eV of their top, the valence bands have maxima at Γ (one valley) and at Γ (one valley, 0.08 eV lower).", "The highest power factor is sought among the dopings of 10¹⁷ to 10²¹ per cm³ that give the coefficient the carriers' own sign, and leave the Fermi level within 0.5 eV of the gap. At 600 and 900 K it is still rising at one of those limits. At 300 K its coefficient is under 100 μV/K in size, so the carriers' own conduction of heat would leave a poor thermoelectric."], "on_the_method": {"known_error": "In our only tests with gaps over 1 eV in r²SCAN, on three oxides and TiCoSb, whose gaps reach 2.2 eV, it fell short of all 14 measured coefficients, typically by a third."}}, "run_times": {"this_property": ["r²SCAN single point, 2 runs (8 atoms): 9 s (75 k-points) and 14 s (200 k-points) on 4 vCPUs (AMD EPYC).", "r²SCAN single point with band energies, 2 runs (8 atoms, 75 k-points): 8 s (bands at 3 k-points) and 26 s (bands at 49 k-points) on 4 vCPUs (AMD EPYC).", "r²SCAN+SOC single point with band energies, 3 runs (8 atoms, 75 k-points): from 15 s (bands at 20 k-points) to 33 s (bands at 70 k-points) on 16 vCPUs (AMD EPYC), summing to 64 s.", "r²SCAN+SOC single point with band energies, 2 runs (8 atoms, 75 k-points): 24 s (bands at 3 k-points) and 35 s (bands at 5 k-points) on 4 vCPUs (AMD EPYC).", "Gaussian-process model of a hybrid's correction to the bands, 3 runs: 1 s each on 4 vCPUs (Intel Xeon), summing to 3 s.", "HSE06+SOC single point with band energies, 2 runs (8 atoms, 16 k-points, light settings): 2.7 min (bands at 13 k-points) and 4.6 min (bands at 18 k-points) on 16 vCPUs (AMD EPYC).", "BoltzTraP2, band interpolation and Boltzmann transport (8 atoms, 12 bands, 92 irreducible k-points): 10 s on 4 vCPUs (Intel Xeon).", "BoltzTraP2, band interpolation and search for valleys (8 atoms, 12 bands, 92 irreducible k-points): 6 s on 4 vCPUs (Intel Xeon).", "Together these used 2.4 vCPU-hours."]}}